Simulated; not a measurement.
{"property": "capture of carriers at a defect's level", "host": "orthorhombic Si₂N₂O", "formula": "Si2N2O", "space_group": "Cmc2_1", "defect": "a vacancy of O", "symbol": "v_O", "level": "(-1/-2)", "series": ["Capture at the levels of v_O in orthorhombic Si₂N₂O", "Capture at the (-1/-2) level of v_O in orthorhombic Si₂N₂O, alone and with a neighbouring defect", "Capture at the (-1/-2) level of defects on a site of O in orthorhombic Si₂N₂O", "Capture at the (-1/-2) level of a vacancy on an anion's site, in several hosts"], "method": "Every value is calculated by DFT, and not measured, in our plane-wave PAW DFT code. Each is under its method's name: the screened hybrid HSE06; DD-r²SCAN, which is r²SCAN with a share of 1/ε∞ = 0.311 of unscreened exact exchange; the middle-range hybrid HISS; or plain r²SCAN, whose gap is too narrow. The cell has 160 sites, on r²SCAN's lattice, with one mean-value k-point and smooth cutoffs centred on 510 eV (HSE06 and HISS) and 540 eV (DD-r²SCAN and r²SCAN). Each charge's start came from a search of many sites, shapes and spins in r²SCAN and HSE06, on an earlier build. HSE06 relaxed those starts. To find two states that a downhill path joins, one charge's structure is then given the other charge and relaxed. Each method relaxed both states at those spins, and followed each along the line through the minima, with closed shells kept unpolarised. Lower electronic states were searched for at both minima's structures, and not at the other points. The points take a looser SCF tolerance than the default, which moved a test's energy by under 0.2 meV. Where the carrier leaves its orbital on the defect, the difference of the two curves is extended as a straight line. Levels have Kumagai and Oba's correction (Phys. Rev. B 89, 195205), and count from that method's own band edges. The ions beyond the cell are added, as a second vibration that a point charge displaces, to the relaxation energies, Huang–Rhys factors, light, barriers and cross-sections. Cross-sections follow Alkauskas, Yan and Van de Walle (Phys. Rev. B 90, 075202), on each method's anharmonic curves. All take HSE06's electron–phonon coupling with the bands within 26 meV of the edge, uncorrected for the cell's charge, and a point charge's Sommerfeld factor at HSE06's harmonic mean mass. That analysis is by our own code. There is no spin–orbit coupling, dispersion term, vibrational entropy or narrowing of the gap by vibrations.", "lab_check": {"result": "This kind missed most of the marks that were set before it was compared with measurements. Only its levels passed. The figures are HSE06's, mostly for Si, Ge and GaN, and no gate oxide or silicon nitride was checked.", "levels": "Passed in HSE06 and DD-r²SCAN, and missed in the other two. 55 of 57 were found, and missed by 0.13 eV on average (10% of the gap), and by up to 0.67. DD-r²SCAN's missed by 0.13, HISS's by 0.18 and r²SCAN's by 0.28. Differences within a host missed by 0.14 eV, which is 90% of their mean size, though those over 0.2 eV had the right sign in 93% of pairs. The only three in oxides (Ga₂O₃ and ZnO) were all about 0.4 eV too shallow (34 to 71% of their depth). HSE06's gaps of GaN and AlN are 8% too narrow, and the other hybrids' 5 to 16% too wide. Oxides' gaps may be further off.", "relaxation_energies": "Missed. 20 were too large by 0.17 eV on average (53% of the measured mean), as an offset and not a factor, and the other hybrids' were larger still. In GaN about 0.07 eV of that comes from how the measured ones are defined. Changes within a host were good to 28%, and those over 0.1 eV had the right sign in 96% of pairs. Ten phonon energies were 37% too low, largely as they leave out the ions beyond the cell.", "light": "Missed. All 16 energies were too low, by 0.45 eV on average (17%; DD-r²SCAN's missed by 12% and HISS's by 11%) and by up to 1.3 in ZnO, though changes over 0.2 eV within a host all had the right sign. Ten widths in GaN were within 11% on average, but their order was unreliable.", "cross_sections": "Missed badly. 30 of 44 got a value. The 16 that release under three times their relaxation energy were off by a median factor of 10, and by up to 10⁵. The other 14 were off by a median factor of about 6,000, and by up to 10¹⁰ or more, nearly all too low, as were all 7 at attractive centres.", "barriers": "Missed. The cross-sections' own had a value for only 11, which missed by 0.02 eV on average, or as much as their size. Of the 16 classical barriers on the curves, 8 were under 0.1 eV, and the rest were 0.12 to 2.3 eV. So a high barrier or a small cross-section here doesn't show that the real capture is slow."}, "known_error": "A random sample, of 69 levels of 25 defects, was repeated in HSE06 in a cell about twice as large, at one k-point. In gaps over 2 eV the levels moved by 0.3% of the gap on average, the relaxation energies by 1.5% of their mean and the barriers by 5% of theirs. In narrower gaps those were 1.3%, 7% and 27%, the last mostly in a few cases. Cross-sections typically moved under twofold, but at worst by over 10⁵ (in Ge). By the later, fuller set of those repeats, about one in nine distances between the minima, and one in seven Huang–Rhys factors, moved by 10% or more. Searching 26 crossings in all coordinates changed their barriers by about 20% of their mean, and lowered 5 by over 0.1 eV. In a small cell, VASP's HSE06 repeated 172 sums of the two relaxation energies to 0.3% of their mean in the wider gaps, and to 0.5% in the narrower. In one more it ended in another electronic state, and was 55% higher. A barrier that rests on an extended curve is rough. Searching 61 defects again, with three times the random moves, found a lower state at 7 of their 183 stable charges (4%).", "definitions": "Q is the mass-weighted distance along the straight line from the higher charge's minimum (x = 0) to the lower's (x = 1). A charge's relaxation energy is its energy at the other's structure above its own minimum. Its phonon energy is from the cell's curvature along Q about that minimum, and its Huang–Rhys factor counts the phonons in its relaxation. A barrier on the curves is the least classical energy at which the two states meet, with the carrier at its band's edge. Tunnelling or a crossing off the line can make a real activation energy far lower, and a repulsive centre's field adds to it. Marcus's is (released − λ)²/4λ, for the mean relaxation energy λ, where the two are within twofold. A capture is inverted if it releases more than the final charge's relaxation energy. Light's energies are vertical ones, between the level and that band's edge. They're given where they lie in the gap and both charges keep the carrier on the defect, and don't show that it glows. A width is at half height, for a Gaussian. It takes one vibration along the line for all those in the cell, and so is narrower than they would give wherever soft and stiff ones both take part. A cross-section is for direct capture by many phonons alone, into one final structure, and is the coefficient over √(3kT/m), with the density-of-states mass. It leaves out capture through excited or hydrogen-like states, other vibrations, Auger capture and light, so a real one can be far larger. The carrier is taken to be in its band, though many oxides trap holes by themselves. A host's atom between the sites, with an empty site beside it, has sometimes just swung aside by about 1 Å, with its bonds whole. A small v is a vacancy.", "notes_with_values_in_HSE06_unless_they_name_another_method": ["Some of these results are doubtful; see the notes after them."], "band_gap_eV": {"HSE06": 6.6, "DD-r²SCAN": 8.05, "HISS": 7.43, "r²SCAN": 5.63}, "level_above_valence_band_eV": {"HSE06": 6.23, "DD-r²SCAN": 7.33, "HISS": 6.99, "r²SCAN": 5.58}, "distance_between_the_minima_u½Å": {"HSE06": 2.63, "DD-r²SCAN": 2.53, "HISS": 2.58, "r²SCAN": 2.54}, "longest_move_of_an_atom_Å": {"HSE06": 0.28, "DD-r²SCAN": 0.29, "HISS": 0.29, "r²SCAN": 0.28}, "part_of_each_relaxation_energy_from_ions_beyond_the_cell_eV": 0.24, "states": [{"charge": -1, "net_spin_μB": 1, "structure_in_HSE06": "A 2-fold site of O is empty. Of the host's other atoms, these have drawn together: Si–Si from 3.14 to 2.40 Å.", "relaxation_energy_eV": {"HSE06": 1.65, "DD-r²SCAN": 1.77, "HISS": 1.83, "r²SCAN": 1.59}, "phonon_energy_meV": {"HSE06": 43, "DD-r²SCAN": 47, "HISS": 47, "r²SCAN": 43}, "Huang_Rhys_factor": {"HSE06": 35.0, "DD-r²SCAN": 34.0, "HISS": 35.0, "r²SCAN": 33.0}}, {"charge": -2, "net_spin_μB": 0, "structure_in_HSE06": "A 2-fold site of O is empty. Of the host's other atoms, these have drawn together: Si–Si from 3.14 to 2.39 Å and Si–Si from 2.94 to 2.40 Å.", "relaxation_energy_eV": {"HSE06": 1.1, "DD-r²SCAN": 1.21, "HISS": 1.18, "r²SCAN": 1.06}, "phonon_energy_meV": {"HSE06": 44, "DD-r²SCAN": 46, "HISS": 46, "r²SCAN": 44}, "Huang_Rhys_factor": {"HSE06": 21.0, "DD-r²SCAN": 23.0, "HISS": 22.0, "r²SCAN": 20.0}}], "electron_capture": {"reaction": "v_O(-1) + e⁻ → v_O(-2)", "centre": "repulsive", "energy_released_eV": {"HSE06": 0.36, "DD-r²SCAN": 0.72, "HISS": 0.44, "r²SCAN": 0.05}, "barrier_on_the_curves_eV": {"DD-r²SCAN": 0.08}, "Marcus's_barrier_eV": {"HSE06": 0.19, "DD-r²SCAN": 0.1, "HISS": 0.19, "r²SCAN": 0.31}, "absorbed_light_that_frees_the_carrier_eV": {"HSE06": 2.02, "DD-r²SCAN": 2.49, "HISS": 2.27, "r²SCAN": 1.64}, "doubts_on_the_cross_section": "With the coupling at v_O(-1) instead, HSE06 gives 6e-21 cm².", "direct_multiphonon_cross_section_at_300_K_cm²": {"HSE06": 3e-22, "DD-r²SCAN": 1.4e-20, "HISS": 4e-22, "r²SCAN": "under 1e-24"}, "its_range_among_the_hybrids_in_decades": 1.7, "in_HSE06": {"coupling_eV_per_u½Å": 0.0061, "coupling_taken_at": "v_O(-2)", "Sommerfeld_factor_at_300_K": 0.00042, "coefficient_at_300_K_cm³_per_s": 5.2e-15, "cross_section_cm²": {"150 K": 2.1e-24, "450 K": 3.5e-21}, "its_activation_energy_near_300_K_eV": 0.17}}, "hole_capture": {"reaction": "v_O(-2) + h⁺ → v_O(-1)", "centre": "attractive", "energy_released_eV": {"HSE06": 6.23, "DD-r²SCAN": 7.33, "HISS": 6.99, "r²SCAN": 5.58}, "barrier_rests_on_an_extended_curve_in": "HSE06 and r²SCAN", "barrier_on_the_curves_eV": {"HSE06": "over 2.5", "DD-r²SCAN": "over 2.5", "HISS": "over 2.5", "r²SCAN": "over 2.5"}, "Marcus's_barrier_eV": {"HSE06": "over 2.5", "DD-r²SCAN": "over 2.5", "HISS": "over 2.5", "r²SCAN": "over 2.5"}, "emitted_light_eV": {"HSE06": 4.58, "DD-r²SCAN": 5.56, "HISS": 5.16, "r²SCAN": 3.99}, "its_width_at_0_K_eV": {"HSE06": 0.73, "DD-r²SCAN": 0.77, "HISS": 0.78, "r²SCAN": 0.73}, "doubts_on_the_cross_section": "In HSE06 the capture releases over three times its relaxation energy, where one vibration gives far too little, and other routes usually take over. An attractive centre often captures much faster through its hydrogen-like states.", "direct_multiphonon_cross_section_at_300_K_cm²": {"HSE06": "under 1e-24", "DD-r²SCAN": "under 1e-24", "HISS": "under 1e-24", "r²SCAN": "under 1e-24"}, "in_HSE06": {"coupling_eV_per_u½Å": 0.043, "coupling_taken_at": "v_O(-1)", "Sommerfeld_factor_at_300_K": 82.0}}, "agreement_between_methods": {"the_level_lies": {"in the gap's upper half": "HSE06, DD-r²SCAN, HISS and r²SCAN"}, "the_lower_barrier_on_the_curves_is": {"the electron's": "HSE06, DD-r²SCAN, HISS and r²SCAN"}, "the_electron's_capture_is": {"not inverted": "HSE06, DD-r²SCAN, HISS and r²SCAN"}, "the_hole's_capture_is": {"inverted": "HSE06, DD-r²SCAN, HISS and r²SCAN"}, "range_of_λ_among_the_hybrids_as_percent_of_its_mean": 8}, "atoms_in_HSE06": {"orbital_that_takes_the_carrier": "By Löwdin's projections at x = 0.5 and one k-point, which can make like atoms differ, it has 32% on Si1 (mostly p), 18% on Si2 (mostly p), 11% on Si3 (mostly p) and 5% on N1 (mostly s), and 2% on the half of the atoms that is furthest from the defect.", "bonds_and_near_distances_that_change_most_Å_from_-1_to_-2": ["Si1–Si3 2.861 → 2.399", "Si1–N2 1.849 → 2.096", "N5–Si3 1.748 → 1.942", "Si4–N1 1.716 → 1.672", "Si3–N4 1.734 → 1.778", "O1–Si3 1.628 → 1.667"], "shortest_distances_between_a_vacancy's_neighbours_Å": ["Si–Si 2.40 → 2.39 (3.14 in the perfect crystal)"], "columns": "atom | place at x = 0, in Å from the defect's middle | move to x = 1, in Å | moments at x = 0 and 1, in μB | Bader charges likewise", "nearest_atoms": ["Si1 | -1.19 -0.34 -0.16 | 0.08 -0.07 0.25 | 0.27 0.00 | 2.07 1.74", "Si2 | 1.21 -0.33 -0.25 | 0.04 -0.01 -0.05 | 0.23 0.00 | 2.12 2.04", "N1 | -1.85 -1.88 0.49 | -0.06 -0.09 -0.07 | 0.04 0.00 | -2.42 -2.41", "N2 | -1.85 -0.48 -1.88 | 0.03 0.01 0.00 | 0.03 0.00 | -2.38 -2.34", "N3 | 1.91 -0.49 -1.92 | 0.02 -0.01 -0.03 | 0.04 0.00 | -2.39 -2.40", "Si3 | -1.52 -1.98 2.17 | 0.17 0.19 -0.12 | 0.06 0.00 | 3.22 2.80", "O1 | 0.00 -2.39 2.56 | 0.04 -0.08 0.09 | 0.03 0.00 | -1.71 -1.71", "N4 | -1.97 -0.50 2.96 | -0.11 0.00 0.07 | 0.02 0.00 | -2.41 -2.41", "Si4 | -2.84 -3.06 -0.25 | -0.05 -0.05 -0.04 | 0.01 0.00 | 3.23 3.23", "N5 | -2.50 -3.22 2.92 | 0.06 0.05 -0.04 | 0.00 0.00 | -2.39 -2.35"]}, "curves_in_HSE06": {"columns": "x | Q in u½Å | the cell's energy in eV above its own minimum, of v_O(-1) | of v_O(-2). Brackets mark a point that the curve leaves out, as one charge's electrons are changing their state there or before it, and a dash one that wasn't obtained.", "points": ["-1.11 | -2.91 | 2.638 | –", "-0.86 | -2.26 | 1.440 | –", "-0.60 | -1.57 | 0.633 | (2.031)", "-0.32 | -0.84 | 0.168 | 1.388", "0.00 | 0.00 | 0.000 | 0.860", "0.25 | 0.66 | 0.087 | 0.546", "0.50 | 1.31 | 0.339 | 0.284", "0.75 | 1.97 | 0.767 | 0.084", "1.00 | 2.63 | 1.412 | 0.000", "1.34 | 3.52 | 2.722 | 0.225", "1.54 | 4.04 | 3.770 | 0.635", "1.76 | 4.62 | 5.229 | 1.439", "1.97 | 5.18 | (6.947) | 2.644"]}, "host_crystal": {"primitive_cell_Å": ["0.0000 0.0000 4.8559", "4.4423 2.7505 0.0000", "-4.4423 2.7505 0.0000"], "supercell_matrix": [[-2, 2, 1], [-2, -2, -1], [0, -2, 1]], "nearest_image_Å": 13.5, "means_over_directions_in_r²SCAN": {"optical_permittivity": 3.21, "static_permittivity": 5.98, "mean_longitudinal_optical_phonon_meV": 130}, "masses_of_one_band_and_valley_in_HSE06": {"electron": {"density_of_states": 0.46, "harmonic_mean": 0.46}, "hole": {"density_of_states": 2.3, "harmonic_mean": 2.3}}}, "notes_on_the_results": {"notes_with_values_in_HSE06_unless_they_name_another_method": ["At the other charge's structure v_O(-2) has a lower electronic state than the one whose values are given: by 0.07 eV in HSE06 (net spin 0 μB), 0.21 eV in DD-r²SCAN (net spin 2 μB), 0.13 eV in HISS (net spin 2 μB) and 0.14 eV in r²SCAN (net spin 2 μB)."]}, "run_times": ["HSE06 relaxation and search for lower electronic states in our DFT code, 3 runs (159 atoms): 23 to 28 s each on one H200.", "HSE06 in our DFT code: both charges' relaxations, the points of both curves, and the searches for lower electronic states (159 atoms): 135 s on one H200.", "HSE06 relaxation of the perfect supercell, and band edges in the primitive cell, in our DFT code (160 atoms): 15 s on one H200.", "HSE06 electron–phonon couplings with the band edges in our DFT code (159 atoms): 106 s on one H200.", "DD-r²SCAN in our DFT code: both charges' relaxations, the points of both curves, and the searches for lower electronic states (159 atoms): 220 s on one H200.", "DD-r²SCAN relaxation of the perfect supercell, and band edges in the primitive cell, in our DFT code (160 atoms): 26 s on one H200.", "HISS in our DFT code: both charges' relaxations, the points of both curves, and the searches for lower electronic states (159 atoms): 227 s on one H200.", "HISS relaxation of the perfect supercell, and band edges in the primitive cell, in our DFT code (160 atoms): 36 s on one H200.", "r²SCAN in our DFT code: both charges' relaxations, the points of both curves, and the searches for lower electronic states (159 atoms): 1,011 s on 32 vCPUs (Intel Xeon).", "r²SCAN relaxation of the perfect supercell, and band edges in the primitive cell, in our DFT code (160 atoms): 18 s on 32 vCPUs (AMD EPYC)."]}